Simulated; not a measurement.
{"formula": "Y2CO", "space_group": "R-3m", "property": "orbital make-up of the electronic states", "method": {"name": "r²SCAN, with Löwdin's projections of the states", "program": "our DFT code", "known_error": "In our tests on 61 crystals, our DFT code and VASP agreed within 0.05 eV on a centre and 1 point on a share nine times in ten, but another choice of orbitals often changes a share by 10 to 60% of itself, and typically moves a centre by 0.1 eV, or by 0.3 for an early metal's d and 0.7 for a metal's p."}, "notes": ["Our DFT code projects the states on free atoms' orbitals, made orthogonal by Löwdin's method, and our own script averages over energy, so counts and shares are approximate.", "A shell's centre is the mean energy of the middle 80% of its filled states, over all its element's atoms, and its marks are the means around their 10% and 90% points. Its count includes its share of the bonds, so a formally empty shell has one too.", "What a shell has below the lowest energy that is counted, as in the 2s bands of N, O and F, is left out, so its count can be short.", "Energies are from the Fermi level, and states are counted down to −12 eV. A shell may have gaps between its marks, so its centre is a mean and needn't be a level. Weight in a distant band can pull a mark far out, and the centre too.", "Densities of states are of both spins, and are converged to about 5%, except beside narrow peaks and in dips. Those at the Fermi level are averaged over about 0.1 eV, so beside a steep edge they take in its tail.", "The rest of the states lies in shells that aren't named, such as most elements' outer s, or in no orbital, as between the atoms. Most metals' empty p shells aren't projected on, so their neighbours' counts and shares take in part of that weight.", "The d shell of Y is wide enough to take in part of the neighbours' states, so its weight in the filled states and at the Fermi level can be too high."], "caution": "The crystal's structure or ground state is in some doubt; see the notes after the results.", "structure": {"cell": {"a": 3.523, "c": 17.115}, "sites": [["Y", "6c", 0, 0, 0.2529], ["C", "3a", 0, 0, 0], ["O", "3b", 0, 0, 0.5]], "relaxed_in": "r²SCAN", "starting_structure": "a calculated one, made by putting other elements into a structure from the Materials Project or the Crystallography Open Database and relaxing it with the learned potential PET-OMat"}, "values": {"filled_shells": {"Y 4d": {"electrons_per_atom": 1.7, "centre_eV": -2.57, "lower_mark_eV": -7.5, "upper_mark_eV": -0.5}, "C 2p": {"electrons_per_atom": 3.4, "centre_eV": -1.05, "lower_mark_eV": -1.7, "upper_mark_eV": -0.4}, "O 2p": {"electrons_per_atom": 5.0, "centre_eV": -4.47, "lower_mark_eV": -5.0, "upper_mark_eV": -3.7}}, "states_at_the_fermi_level_per_eV_per_atom": 0.021, "mean_states_per_eV_per_atom_in_ranges_from_the_fermi_level": {"−1.5 to 0 eV": 0.76, "−0.3 to 0 eV": 0.2, "0 to 0.3 eV": 0.018, "0 to 1.5 eV": 0.093}, "shares_at_the_fermi_level_percent": {"C 2p": 55, "Y 4d": 35, "O 2p": 8, "the rest": 2}, "states_at_the_fermi_level_per_eV_per_atom_of_its_element": {"Y 4d": 0.015, "C 2p": 0.045, "O 2p": 0.007}}, "ground_state": {"method": "r²SCAN", "program": "our DFT code", "energy_above_hull_meV_per_atom": 8, "magnetic_order": "none"}, "notes_on_the_results": {"notes": ["Within 1.5 eV of the Fermi level the density of states, per eV and atom and averaged over about 0.1 eV, is highest (1.29) at −1.05 eV. It stays above half of that from −1.73 to −0.33 eV, which reaches beyond those 1.5 eV. Within 1.5 eV of the Fermi level it is lowest (0.014) at +0.10 eV.", "The remaining notes are on the crystal's structure and ground state.", "The crystal lies 8 meV per atom above another structure of this formula, one from Alexandria in space group C2/c.", "The ground state's bands, in r²SCAN, touch or overlap only slightly, and that functional can close a real gap."]}, "run_times": {"this_property": ["Our DFT code, r²SCAN single point with density of states (4 atoms, 12×12×12 k-mesh, 22×22×22 k-mesh for the density of states): 11 s on 16 vCPUs (AMD EPYC)."]}}